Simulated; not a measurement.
{"formula": "LaSbS3", "space_group": "P2_1/c", "property": "electronic permittivity and Born charges", "method": {"name": "HSE06 perturbation theory, with the ions held, on the structure from r²SCAN+rVV10", "program": "dft", "known_error": "In our tests of HSE06 on 19 crystals without moments, the electronic permittivity was typically 2% from the measured one, and at worst 35% too low."}, "notes": ["Those differ slightly, which adds to the error of any difference between the runs, and can by itself fail a check.", "The indices and the reflectance, at normal incidence, hold well below the gap and above the vibrations, and the polarisability is by Clausius and Mossotti's relation. A single permittivity is a mean over directions, and the single index and the reflectance follow from the mean electronic permittivity. The principal indices are listed lowest first, and the birefringence is their spread.", "Tensors have x along a and y in the plane of a and b, and a Born tensor is that of the atom at its site's listed position, with a row for each direction of the field. An element's sites are numbered in the structure's order.", "The structure's stability wasn't tested in HSE06.", "The values leave out spin–orbit coupling.", "The remaining notes are on the crystal's structure and ground state.", "The gap in r²SCAN+rVV10 is typically 20 to 30% too narrow, by our tests."], "caution": "The crystal's structure or ground state is in some doubt; see the notes after the results.", "structure": {"cell": {"a": 7.323, "b": 7.529, "c": 10.049, "beta": 111.98}, "sites": [["La", "4e", 0.0399, 0.2451, 0.1615], ["Sb", "4e", 0.4113, 0.6477, 0.6923], ["S", "4e", 0.1548, 0.6217, 0.1378], ["S", "4e", 0.2388, 0.052, 0.9913], ["S", "4e", 0.285, 0.5125, 0.858]], "relaxed_in": "r²SCAN+rVV10", "starting_structure": "a calculated one from the Alexandria database"}, "values": {"electronic_permittivity": 6.68, "refractive_index": 2.59, "principal_refractive_indices": [2.529, 2.588, 2.638], "birefringence": 0.108, "reflectance_below_the_gap": 0.196, "electronic_polarisability_Å3_per_formula_unit": 20.1, "electronic_permittivity_tensor": [[6.68, 0, -0.07], [0, 6.96, 0], [-0.07, 0, 6.41]], "born_charges_e": [{"site": "La", "mean": 4.28, "tensor": [[4.16, -0.15, 0.06], [-0.61, 4.68, 0.23], [-0.03, 0.59, 4.01]]}, {"site": "Sb", "mean": 2.58, "tensor": [[2.21, -0.29, -0.45], [-0.45, 3.01, -0.19], [-0.19, 0.02, 2.53]]}, {"site": "S1", "mean": -2.51, "tensor": [[-2.3, -0.55, -0.01], [-0.96, -3.11, 0.01], [0.03, 0.28, -2.11]]}, {"site": "S2", "mean": -2.27, "tensor": [[-1.63, -0.03, 0.07], [0.38, -2.25, 0.29], [-0.45, 0.29, -2.93]]}, {"site": "S3", "mean": -2.09, "tensor": [[-2.44, 0.02, 0.33], [-0.4, -2.33, -0.11], [0.65, 0.01, -1.49]]}]}, "ground_state": {"method": "r²SCAN+rVV10", "program": "dft", "energy_above_hull_meV_per_atom": 36, "magnetic_order": "none"}, "notes_on_the_results": {"notes": ["The field's first k-mesh was too coarse, so HSE06's response is from a finer one.", "Light that passes straight through the layers has indices of 2.549 and 2.638, which differ by 0.089.", "The remaining notes are on the crystal's structure and ground state.", "The crystal's relaxation moved far from the starting structure."]}, "run_times": {"this_property": ["HSE06 single point (20 atoms, 12 k-points): 55 s on 16 vCPUs (Intel Xeon).", "HSE06 DFPT permittivity and Born charges with their ground state (20 atoms, 12 k-points): 18 min on 32 vCPUs (Intel Xeon).", "r²SCAN DFPT permittivity and Born charges with their ground state (20 atoms, 12 k-points): 49 s on 16 vCPUs (AMD EPYC).", "r²SCAN DFPT permittivity and Born charges with their ground state (20 atoms, 30 k-points, further k-points of its own for the field's response): 76 s on 4 vCPUs (Intel Xeon 6975P-C).", "HSE06 DFPT permittivity and Born charges with their ground state (20 atoms, 36 k-points, further k-points of its own for the field's response): 4.1 min on 32 vCPUs (Intel Xeon).", "Together these used 12 vCPU-hours."]}}